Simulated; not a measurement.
{"compound": "SnCl2", "formula": "Cl2Sn", "g_per_mol": 189.6, "ligands_with_charges_guessed_from_their_bond_lengths": {"Cl": "[Cl-]"}, "crystal": "The start is a measured structure (van den Berg, 1961, Acta Crystallographica (1,1948-23,1967) 14 1002; COD 2310517). As it's used here, it's in Pnma and is made of endless chains, with 4 Cl2Sn in a primitive cell.", "method": "Plane-wave PAW DFT in VASP 6.6.1, at 520 eV, without spin–orbit coupling. rev-vdW-DF2 relaxed the crystal, with its cell and in its starting symmetry unless a mode at Γ proved clearly unstable, and the free molecule. r²SCAN-D4, r²SCAN+rVV10 and, in all but the dearest crystals, PBE0-D4 are single points on those structures. The compound is taken to stay this crystal and to evaporate whole: melting, other crystal forms, the loss of a ligand and decomposition weren't calculated, so a value doesn't show that it can be sublimed. Each molecule is in a cube that keeps it over 9 Å from its images, with a dipole correction. The crystal's k-mesh is 4×2×2 for its energies, in a primitive cell of 4.4×7.7×9.2 Å. PBE0's exact exchange is cut off at 7 Å in both phases. No other size of molecule was tried in the vapour. Every method shares rev-vdW-DF2's harmonic vibrations. The crystal has no thermal expansion or disorder, which overstates the entropy of sublimation and the pressure. The gas is ideal, with one conformer and any mirror image. Above its melting point the real pressure is the liquid's, which is lower. The vibrations come from finite differences, of 0.015 Å in the gas and 0.015 Å in the crystal, in a cell of 96 atoms at one k-point, with Phonopy and no dipole–dipole correction. Imaginary modes count as real, and none as under 8 cm⁻¹.", "known_errors": ["In a check against measurements, rev-vdW-DF2 met our marks for enthalpies and temperatures, but missed our mark for changes between like compounds. They're mostly halides, carbonyls, cyclopentadienyls and β-diketonates, with no amide or alkoxide. Some vibrations, single points and gases' shapes were redone after its first scores.", "On 69 measured crystals the enthalpy's mean error was 13% in rev-vdW-DF2, 13% in r²SCAN-D4, 19% in r²SCAN+rVV10 and 11% in PBE0-D4, with biases of +8%, +3%, +17% and +3%. Part of that is the measurements', as two of one compound differ by 13% on average, in the 39 that have several. In rev-vdW-DF2 the change between 92 like pairs was off by 14 kJ/mol (81% of its mean size), with the right sign in 40 of the 53 changes of 10 kJ/mol or more.", "On 29, the kelvins at which a measured pressure is reached were off by 8%, 12%, 8% and 12%, in that order of methods, and the pressures by a mean 1.0, 1.6, 1.0 and 1.7 powers of ten. For the 16 metal-organics, hypothetical packings included, log10 of the calculated pressure over the measured one averaged +1.2, +1.9, +0.1 and +2.4, and 9 M(acac)3's entropies of sublimation were 12 to 20% too high, which r²SCAN+rVV10's high enthalpies offset.", "Hypothetical packings were off by 24% in 25 enthalpies and 15% in 6 temperatures, in rev-vdW-DF2. The worst temperature, ZrBr4's, was off by -44%.", "A second DFT program, our DFT code, repeated 44 early crystals' static energies on the same structures. It differed by a mean 1.5% in r²SCAN+rVV10, but was always lower in rev-vdW-DF2: by 4 to 7% for compounds with carbon, and by up to 18% for halides.", "In small crystals, 680 eV (six tested) or finer grids (five) moved the static energies by 0.6% at most. Another 3 Å on the least vacuum and the mesh's least repeat (eleven) moved them by up to 0.3%, or 2% in SbI3. A larger cell for the vibrations moved six crystals' entropies by up to 1.6%, and their lowest optical modes by up to 7%, but in 39 whose first cell had forces of over 0.04 eV/Å it moved the entropy by up to 6%, and in 17 of those a low mode by 10 to 58%. ", "For a random 30 early molecules of over 35 atoms, a longer search of the gas's shapes, from another seed, gained at most 0.6 kJ/mol (0.3% of the static energy). "], "spin": {"net_unpaired_electrons": "0", "about": "No other spin of the crystal's own molecule was calculated."}, "sublimation": [{"change": "SnCl2, crystal → SnCl2, gas", "static_energy_kJ_per_mol": {"rev-vdW-DF2": 136.9, "r²SCAN-D4": 126.1, "r²SCAN+rVV10": 137.4, "PBE0-D4": 141.0, "range": "14.9 kJ/mol, 11% of their mean size"}, "enthalpy_at_298_K_kJ_per_mol": {"rev-vdW-DF2": 132.3, "r²SCAN-D4": 121.5, "r²SCAN+rVV10": 132.8, "PBE0-D4": 136.4, "range": "14.9 kJ/mol, 11% of their mean size"}, "entropy_at_298_K_and_1_bar_J_per_mol_K": 176, "zero_point_change_kJ_per_mol": -1.6}, {"change": "2 SnCl2, crystal → Sn2Cl4 (the dimer), gas", "static_energy_kJ_per_mol": {"rev-vdW-DF2": 164.7, "r²SCAN-D4": 137.3, "r²SCAN+rVV10": 155.1, "PBE0-D4": 166.1, "range": "28.8 kJ/mol, 18% of their mean size"}, "enthalpy_at_298_K_kJ_per_mol": {"rev-vdW-DF2": 160.3, "r²SCAN-D4": 132.9, "r²SCAN+rVV10": 150.7, "PBE0-D4": 161.8, "range": "28.9 kJ/mol, 19% of their mean size"}, "entropy_at_298_K_and_1_bar_J_per_mol_K": 200, "zero_point_change_kJ_per_mol": -0.7}], "vapour_pressure_over_the_crystal": {"°C": [25, 250, 300, 350], "log10_Pa": {"rev-vdW-DF2": [-9.0, 0.9, 2.0, 2.9], "r²SCAN-D4": [-7.0, 2.3, 3.4, 4.3], "r²SCAN+rVV10": [-9.1, 0.9, 2.1, 3.0], "PBE0-D4": [-9.7, 0.5, 1.6, 2.6], "range": [2.7, 1.8, 1.8, 1.7]}, "K_at_which_it_is_133_Pa_(1_Torr)": {"rev-vdW-DF2": 580, "r²SCAN-D4": 517, "r²SCAN+rVV10": 576, "PBE0-D4": 598, "range": "81 K, 14% of their mean size"}, "share_of_the_molecules_there": {"SnCl2": {"rev-vdW-DF2": 0.95, "r²SCAN-D4": 0.44, "r²SCAN+rVV10": 0.7, "PBE0-D4": 0.9}, "Sn2Cl4 (the dimer)": {"rev-vdW-DF2": 0.051, "r²SCAN-D4": 0.56, "r²SCAN+rVV10": 0.3, "PBE0-D4": 0.098}}}, "parts_of_the_first_static_energy_kJ_per_mol": {"the_D4_term_of_r²SCAN-D4": 27.6, "the_D4_term_of_PBE0-D4": 68.4}, "in_rev-vdW-DF2": {"crystal": {"density_g_per_cm3": 4.021, "lowest_optical_modes_at_Γ_cm-1": "24 24 26 31 47 51 53 67 82 84 89 90", "space_group": "Pnma", "hall_symbol": "-P 2ac 2n", "cell_Å_and_degrees": [7.736, 4.382, 9.241, 90.0, 90.0, 90.0], "fractional_sites": "Sn 0.7323 0.2500 0.9233; Cl 0.5195 0.2500 0.1550; Cl 0.8574 0.7500 0.0797"}, "gas": {"SnCl2": {"search": "The learned potential OrbMol-v2 relaxed 16 shaken starts, with its groups turned and its ligands swung about the metal. DFT relaxed the shape that it has in the crystal's start, and the potential's lowest. They ended within 0.3 kJ/mol.", "net_unpaired_electrons": 0, "ligand_atoms_at_bonding_distance": "Sn has 2 Cl", "dipole_D": 3.26, "symmetry_within_0.3_Å": {"symmetry_number": 2}, "lowest_modes_cm-1": "112 319 336", "structure_Å": "Sn 0.075 -0.460 -0.350; Cl 1.065 0.073 1.759; Cl -1.316 1.468 -0.587"}, "Sn2Cl4 (the dimer)": {"search": "The learned potential OrbMol-v2 relaxed 32 shaken starts, with its groups turned and its ligands swung about the metal. DFT relaxed the shape that it has in the crystal's start, and the potential's lowest. The second ended lower, by 7.6 kJ/mol.", "net_unpaired_electrons": 0, "ligand_atoms_at_bonding_distance": "Sn has 3 Cl (×2)", "dipole_D": 2.33, "symmetry_within_0.3_Å": {"symmetry_number": 1}, "lowest_modes_cm-1": "39 62 67 97 113 119 145 210 229 243 310 323", "structure_Å": "Sn -1.179 0.272 1.610; Sn 0.938 -0.454 -1.298; Cl -1.426 0.721 -0.949; Cl 1.368 0.569 1.122; Cl 1.886 1.435 -2.438; Cl -1.022 -2.116 1.223"}}}, "run_times": ["rev-vdW-DF2 relaxation of a crystal and its cell in VASP (12 atoms): 84 s on 16 vCPUs (AMD EPYC).", "rev-vdW-DF2 force constants of a crystal by finite differences in VASP (96 atoms): 3,813 s on 16 vCPUs (AMD EPYC).", "phonons and free energies from the force constants, in Phonopy (12 atoms): 3 s on 4 vCPUs (Intel Xeon).", "single points on a crystal, up to r²SCAN+rVV10, in VASP (12 atoms): 51 s on 16 vCPUs (Intel Xeon).", "single points on a crystal, up to PBE0, in VASP (12 atoms): 255 s on 16 vCPUs (AMD EPYC).", "a search of a molecule's shapes, with the learned potential OrbMol-v2, 2 runs (3 to 6 atoms): 12 to 20 s each on 8 vCPUs (AMD EPYC).", "rev-vdW-DF2 relaxation of a molecule in VASP, 4 runs (3 to 6 atoms): 84 to 555 s each on 16 vCPUs (AMD EPYC).", "rev-vdW-DF2 force constants of a molecule by finite differences in VASP, 2 runs (3 to 6 atoms): 250 to 942 s each on 16 vCPUs (AMD EPYC).", "single points on a molecule, up to r²SCAN+rVV10, in VASP, 2 runs (3 to 6 atoms): 139 to 180 s each on 16 vCPUs (AMD EPYC).", "single points on a molecule, up to PBE0, in VASP, 2 runs (3 to 6 atoms): 59 to 68 s each on 16 vCPUs (AMD EPYC)."]}